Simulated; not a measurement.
{"formula": "CsMnRhCl6", "space_group": "P312", "property": "orbital make-up of the electronic states", "method": {"name": "r²SCAN+U+rVV10 (U = 1.7 eV on Mn), with Löwdin's projections of the states", "program": "our DFT code", "known_error": "In our tests on eleven compounds of Cr to Ni, VASP's U, which acts on other orbitals than our DFT code's, gave the d states 1 to 9 points more of the valence edge, in one made the lowest empty state another band's, and moved the d states' centre up by up to 0.4 eV and the anion's p down by up to 0.6 in the five where those were compared, while another choice of orbitals often changes a share by 10 to 60% of itself."}, "notes": ["Our DFT code projects the states on free atoms' orbitals, made orthogonal by Löwdin's method, and our own script averages over energy, so counts and shares are approximate.", "A shell's centre is the mean energy of the middle 80% of its filled states, over all its element's atoms, and its marks are the means around their 10% and 90% points. Its count includes its share of the bonds, so a formally empty shell has one too.", "Energies are from the valence-band top, and states are counted down to −12 eV, or −17 for Cs 5p and Cl 3p. A shell may have gaps between its marks, so its centre is a mean and needn't be a level. Weight in a distant band can pull a mark far out, and the centre too.", "The U lowers the filled states of the shell that it acts on and raises the empty ones, so these figures depend on its size.", "The shares of the highest filled and the lowest empty state are means over any states that are degenerate with them. Those within 0.3 eV can differ, since a flatter band nearby can outweigh that state.", "The rest of the states lies in shells that aren't named, such as most elements' outer s, or in no orbital, as between the atoms. Most metals' empty p shells aren't projected on, so their neighbours' counts and shares take in part of that weight.", "The empty d shell of Cs isn't projected on, so the other atoms' shares take in part of that weight.", "These states are calculated without spin–orbit coupling, which would split Cs 5p.", "The remaining notes are on the crystal's structure and ground state.", "In our tests on five chlorides and bromides, the gap in r²SCAN with a U was up to 1.5 eV too narrow.", "r²SCAN+U+rVV10 can choose the wrong magnetic order, or give one to a crystal that really has none."], "caution": "The crystal's structure or ground state is in some doubt; see the notes after the results.", "values": {"filled_shells": {"Cs 5p": {"electrons_per_atom": 6.0, "centre_eV": -7.15, "lower_mark_eV": -7.2, "upper_mark_eV": -6.7}, "Mn 3d": {"electrons_per_atom": 5.2, "centre_eV": -2.75, "lower_mark_eV": -4.3, "upper_mark_eV": -0.6}, "Rh 4d": {"electrons_per_atom": 7.6, "centre_eV": -2.08, "lower_mark_eV": -4.5, "upper_mark_eV": -0.2}, "Cl 3p": {"electrons_per_atom": 5.5, "centre_eV": -2.68, "lower_mark_eV": -4.5, "upper_mark_eV": -0.9}}, "shares_within_0.3_eV_of_the_valence_band_top_percent": {"Rh 4d": 45, "Cl 3p": 44, "Mn 3d": 9, "the rest": 2}, "shares_within_0.3_eV_of_the_conduction_band_bottom_percent": {"Rh 4d": 51, "Cl 3p": 42, "the rest": 7}, "shares_of_the_highest_filled_state_percent": {"Cl 3p": 52, "Rh 4d": 27, "Mn 3d": 20, "the rest": 1}, "shares_of_the_lowest_empty_state_percent": {"Rh 4d": 52, "Cl 3p": 40, "Mn 3d": 1, "the rest": 7}, "other_spins_edge_below_the_valence_band_top_eV": 0.17, "other_spins_edge_above_the_conduction_band_bottom_eV": 0.0, "top_and_bottom_have_opposite_spins": true}, "structure": {"cell": {"a": 6.302, "c": 7.81}, "sites": [["Cs", "1a", 0, 0, 0], ["Mn", "1d", "1/3", "2/3", 0.5], ["Rh", "1f", "2/3", "1/3", 0.5], ["Cl", "6l", 0.3716, 0.0219, 0.6749]], "relaxed_in": "r²SCAN+U+rVV10 (U = 1.7 eV on Mn)", "starting_structure": "a calculated one from the Alexandria database"}, "ground_state": {"method": "r²SCAN+U+rVV10", "program": "our DFT code", "energy_above_hull_meV_per_atom": 50, "magnetic_order": "ferromagnetic", "kind_of_order_is_decided_in_this_method": false}, "notes_on_the_results": {"notes": ["The highest energy at which Cs 5p holds most of the states is −7.06 eV, and the next band begins 2.10 eV above that.", "The remaining notes are on the crystal's structure and ground state.", "The magnetic order is undecided, since the lowest states are too close to rank with confidence."]}, "run_times": {"this_property": ["Our DFT code, r²SCAN+U+rVV10 single point with density of states (9 atoms, 100 k-points, 700-point k-mesh for the density of states, spin-polarised): 45 s on 16 vCPUs (Intel Xeon)."]}}